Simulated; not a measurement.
{"formula": "Hf2Ir5Si3", "space_group": "Cmc2_1", "property": "Mössbauer parameters", "of": {"nucleus": "193Ir"}, "method": {"name": "r²SCAN", "program": "dft", "known_error": "These runs use's own PAW data, which differ from the ground state's."}, "notes": ["Spin–orbit coupling is left out, which can move the gradients at and beside Hf and Ir. In our tests it moved some heavy elements' by next to nothing, and Bi's in Bi₂Se₃ by over half."], "structure": {"cell": {"a": 3.905, "b": 23.42, "c": 6.542}, "sites": [["Hf", "4a", 0, 0.0229, 0], ["Hf", "4a", 0, 0.3245, 0.0289], ["Ir", "4a", 0, 0.0967, 0.3611], ["Ir", "4a", 0, 0.207, 0.255], ["Ir", "4a", 0, 0.2068, 0.8369], ["Ir", "4a", 0, 0.3738, 0.545], ["Ir", "4a", 0, 0.4448, 0.1652], ["Si", "4a", 0, 0.1119, 0.7491], ["Si", "4a", 0, 0.2671, 0.5446], ["Si", "4a", 0, 0.4575, 0.794]], "relaxed_in": "r²SCAN", "starting_structure": "a calculated one from the Alexandria database"}, "values": {"sites": {"Ir1": {"isomer_shift_mm_per_s": 0.02, "quadrupole_splitting_mm_per_s": -4.26, "Vzz_1e21_V_per_m2": -27.0, "asymmetry": 0.38, "Vzz_axis": "at 56° to its shortest bond (to Si)"}, "Ir2": {"isomer_shift_mm_per_s": 0.24, "quadrupole_splitting_mm_per_s": -4.18, "Vzz_1e21_V_per_m2": -26.7, "asymmetry": 0.29, "Vzz_axis": "at 57° to its shortest bond (to Si)"}, "Ir3": {"isomer_shift_mm_per_s": 0.22, "quadrupole_splitting_mm_per_s": -4.14, "Vzz_1e21_V_per_m2": -26.8, "asymmetry": 0.12, "Vzz_axis": "at 56° to its shortest bond (to Si)"}, "Ir4": {"isomer_shift_mm_per_s": -1.41, "quadrupole_splitting_mm_per_s": 1.31, "Vzz_1e21_V_per_m2": 8.47, "asymmetry": 0.18, "Vzz_axis": "at 77° to its shortest bond (to Si)"}, "Ir5": {"isomer_shift_mm_per_s": 0.19, "quadrupole_splitting_mm_per_s": -2.52, "Vzz_1e21_V_per_m2": -15.4, "asymmetry": 0.64, "Vzz_axis": "towards a neighbouring Si"}}, "mean_isomer_shift_mm_per_s": -0.15}, "ground_state": {"method": "r²SCAN", "program": "dft", "energy_above_hull_meV_per_atom": 72, "magnetic_order": "none"}, "notes_on_the_results": {"notes": ["The parameters are for atoms at rest. Velocities are for the γ ray of 73 keV. The splitting has the sign of eQVzz, for the ground level's tabulated quadrupole moment Q of +751 mb (Stone, IAEA, INDC(NDS)-0833, 2021). A site's number counts its element's sites in the structure's order.", "By Löwdin's projections in the DFT code, Ir1's d orbitals hold 8.02 electrons, and dxy + dx²−y² − (dxz + dyz)/2 − dz² is −0.06, with z along the axis of Vzz; Ir2's d orbitals hold 8.05 electrons, and dxy + dx²−y² − (dxz + dyz)/2 − dz² is −0.09, with z along the axis of Vzz; Ir3's d orbitals hold 8.10 electrons, and dxy + dx²−y² − (dxz + dyz)/2 − dz² is −0.10, with z along the axis of Vzz. These counts move charge from anions to cations, so they compare only between sites with like neighbours, and to about 0.03 electron. A positive imbalance makes Vzz more positive, but uneven p orbitals, which aren't counted, often outweigh it.", "The isomer shift is against Ir metal, from the density at the nucleus by a straight line that is fitted to the measured shifts of 7 sites. So few sites make the known error itself unsure, and five of them are complex ions, which we calculated in salts of our own choice."]}, "run_times": {"this_property": ["r²SCAN single point with electric field gradients (20 atoms, 864 k-points): 65 s on 16 vCPUs (Intel Xeon).", "r²SCAN single point with electric field gradients on a coarser k-mesh as a check (20 atoms, 360 k-points): 3.7 min on 4 vCPUs (Intel Xeon).", "r²SCAN single point (20 atoms, 360 k-points): 45 s on 16 vCPUs (AMD EPYC).", "Together these used 44 vCPU-minutes."]}}